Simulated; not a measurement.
{"formula": "MnAl2(PO4)2(OH)2·8H2O", "space_group": "P-1", "property": "surface energy and band edges", "of": {"face": "(0 0 1)", "terminations": ["H, with O at 0.14 Å, H at 0.26 Å and H at 0.79 Å beneath it as cut", "OH, with O at 0.10 Å beneath it as cut"]}, "method": {"name": "r²SCAN+U (U = 1.7 eV on Mn) on a slab", "program": "dft"}, "notes": ["The cut breaks 2.9 H–O (0.98 Å) and 2.9 Mn–O (2.18 Å) bonds per nm², besides 8.8 H···O (1.75 to 2.19 Å) hydrogen bonds, for the two new faces together.", "The slab's two sides differ, so its energy and stress are their means, and any pair of numbers is in the order of the terminations.", "With a U, the d or f electrons at a face may have several states, and no other was sought.", "The slab is bare and stoichiometric. A learned potential (PET-OMat) chose its cut.", "The remaining notes are on the crystal's structure and ground state.", "In our tests on oxides of divalent Mn or Ni, the gap in r²SCAN with a U was mostly too narrow, by up to 1.8 eV.", "r²SCAN+U can choose the wrong magnetic order, or give one to a crystal that really has none."], "caution": "Some of these results are doubtful; see the notes after them.", "values": {"mean_surface_energy_J_per_m2": null, "ionisation_energy_eV": null, "electron_affinity_eV": null}, "structure": {"cell": {"a": 5.234, "b": 6.934, "c": 10.328, "alpha": 96.74, "beta": 101.66, "gamma": 110.38}, "sites": [["Mn", "1a", 0, 0, 0], ["Al", "1f", 0.5, 0, 0.5], ["Al", "1h", 0.5, 0.5, 0.5], ["H", "2i", 0.0855, 0.6537, 0.813], ["H", "2i", 0.09, 0.5769, 0.264], ["H", "2i", 0.1682, 0.6726, 0.5116], ["H", "2i", 0.1941, 0.4059, 0.9505], ["H", "2i", 0.3158, 0.4951, 0.72], ["H", "2i", 0.3055, 0.9306, 0.2064], ["H", "2i", 0.3247, 0.4239, 0.1029], ["H", "2i", 0.3901, 0.3022, 0.6712], ["H", "2i", 0.463, 0.0153, 0.8713], ["P", "2i", 0.0123, 0.9222, 0.6636], ["O", "2i", 0.0848, 0.51, 0.8026], ["O", "2i", 0.0937, 0.905, 0.8123], ["O", "2i", 0.129, 0.2988, 0.4274], ["O", "2i", 0.1872, 0.9579, 0.352], ["O", "2i", 0.2609, 0.331, 0.0155], ["O", "2i", 0.2856, 0.0439, 0.6244], ["O", "2i", 0.3317, 0.9225, 0.1147], ["O", "2i", 0.3559, 0.7095, 0.497], ["O", "2i", 0.4574, 0.4582, 0.682]], "relaxed_in": "r²SCAN+U (U = 1.7 eV on Mn)", "starting_structure": "a calculated one from the Materials Project", "slab": {"atoms": 123, "thickness_A": 29.7, "surface_cell": {"a": 5.23, "b": 6.93, "gamma": 110.4}}}, "ground_state": {"method": "r²SCAN+U", "program": "dft", "energy_above_hull_meV_per_atom": 1, "magnetic_order": "ferromagnetic", "kind_of_order_is_decided_in_this_method": false}, "notes_on_the_results": {"notes": ["As cut, the slab has an electric field inside, from a polar cut or from charge that passes between its sides, and it wasn't relaxed. Another termination of this face needn't have one. Such a field tilts a slab's levels, and makes its energy depend on its thickness. So its figures are unreliable, and none is given as a value.", "The remaining notes are on the crystal's structure and ground state.", "The magnetic order is undecided, since the lowest states are too close to rank with confidence.", "The gap depends on the order: in r²SCAN+U and on the same k-points, another state, with opposed spins and no net moment, has a gap that is 0.07 eV wider."], "on_the_method": {"known_error": "None applies, since it gives no value."}}, "run_times": {"this_property": ["The learned potential PET-OMat, first guess at the structure, which DFT may not use (41 atoms): 15 s on 4 vCPUs (AMD EPYC).", "The learned potential PET-OMat, screening and relaxations of candidate slabs, 7 runs: from 13 s (at most 96 atoms) to 18 min (at most 200 atoms, 10 faces) on 16 vCPUs, summing to 46 min.", "r²SCAN+U relaxation in a fixed cell, 8 runs (spin-polarised, cell with vacuum): from 2.7 min (246 atoms, 6 k-points, 8 steps) to 9.8 min (205 atoms, 6 k-points, 18 steps) on 16 vCPUs, summing to 49 min.", "r²SCAN+U single point, 23 runs (spin-polarised): from 15 s (41 atoms, 42 k-points) to 26 min (123 atoms, 55 k-points, cell with vacuum) on 16 vCPUs (Intel Xeon), summing to 2.1 h.", "r²SCAN+U single point with band energies, 5 runs (spin-polarised): from 15 s (41 atoms, 18 k-points, bands at 1 k-point) to 23 min (123 atoms, 55 k-points, bands at 22 k-points, cell with vacuum) on 16 vCPUs (Intel Xeon), summing to 40 min.", "HSE06 single point with band energies (41 atoms, 18 k-points, bands at 1 k-point, spin-polarised): 58 s on 16 vCPUs (Intel Xeon).", "HSE06 single point, 2 runs (spin-polarised, cell with vacuum): 4.4 min (164 atoms, 2 k-points) and 5.3 min (82 atoms, 8 k-points) on 16 vCPUs (Intel Xeon).", "Together these used 72 vCPU-hours.", "These runs were for 6 cuts of its faces together."]}}